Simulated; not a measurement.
{"what": "Modifying a surface, as before an etch: added Cl, on bare Ir(100)", "coverage": "1 Cl atom in the cell, which is 0.9 per nm², or 1/16 for each (1×1) cell of the unreconstructed face", "series": "The coverage changes, through 1, 4, 8, 12, 16 and 24 in the cell.", "method": "Plane-wave PAW DFT in our DFT code, with a smooth cutoff centred on 570 eV, a Γ-centred 3×3 mesh, a dipole correction, and Gaussian smearing of 0.2 eV, extrapolated to zero. Slabs and gases were relaxed in r²SCAN+rVV10. RPBE and rev-vdW-DF2 are single points on the r²SCAN+rVV10 structures and lattice, and of those only rev-vdW-DF2 has dispersion. The cell keeps the untreated lattice, so a modified layer can be strained. Energies have no zero-point, thermal or spin–orbit terms, and none is a barrier. Each slab's energy had a search for lower electronic states, spin-polarised ones included. Each gas is the lowest of a few shapes, in each functional's own lowest spin, which needn't be the measured ground state.", "starting_surface": "Ir₈₀, over 117.6 Å². The slab was cut from the bulk crystal, with 5 atomic layers. The lowest 2 are held at the bulk's places. It lacks any reconstruction that needs a larger cell or another number of atoms, which the real clean face can have.", "search": "Basin hopping with short anneals, on the learned potentials PET-MAD-XS and PET-MAD-S (1.6), which have no spin, tried 6,139 structures, with the added atoms on the surface, in its bonds and beneath it. The lowest structures with other added elements were also tried here, first on a learned potential. The surface's own atoms could move, but none was added or lost. A structure didn't count if a molecule had come off, if two like added atoms had bonded, if one lay among the held atoms, or if it stood over 6 Å above the starting top. DFT calculated 5 of them and relaxed 2, with PET-MAD-S choosing the optimiser's steps. DFT ranked them without spin, apart from the few that had a search for lower states. The lowest in this cell needn't be the real surface's form, nor one that it can reach.", "known_errors": "This kind's check against measurements passed for structures, and missed for energies and levels. In r²SCAN+rVV10, 25 bond lengths of adatoms on metals, Si and Ge were off by a mean 1.3% (0.03 Å), and the commonest site was right in all 30 layers, though for I on Ni(100) the lowest structure was a rebuilt one, and not the measured overlayer. It overbound H, O, Cl and I on metals by a mean 12% of the bond to the free atom (0.41 eV in 14 cases, against a mark of 8%), and by 28% in the four with a halogen. On those 14, rev-vdW-DF2 erred by 12% and RPBE by 5%. They take the lowest calculated coverage, which can be below the measured one. In r²SCAN+rVV10, eight changes of a work function, ionisation energy or electron affinity were off by a mean 38% (0.51 eV, against a mark of 25%), and 11 of 12 measured signs were right. The largest error was 87% (2.6 eV), for O on diamond, where the search found a rebuilt layer that the real surface needn't have. Against nine measured enthalpies of reactions among main-group gases, the bare electronic energies were off by a mean 2% (0.16 eV) in r²SCAN+rVV10, 8% in RPBE, 5% in rev-vdW-DF2 and 2% in HSE06. Against four of tungsten's fluorides, which also lack spin–orbit coupling, r²SCAN+rVV10 overbound by a mean 7% (0.9 eV). Removal energies haven't been checked against measurements, and aren't etch rates. They can jump by several eV between coverages, with how well the hole heals. Of about 1,600 whose remaining atoms another calculation also reached, a fifth were over 10% lower with the rest in its lowest known form. RPBE's removal energies can be far below the others'. In one test each on Si, TiN and HfO₂, relaxing the slabs in RPBE at its own volume raised them by 1, 5 and 19% (up to 0.65 eV), which closed under a fifth of that difference. A second search, twice as hard and from another seed, ended over 0.05 eV a cell above or below the first in 3 of 78 plain overlayers, and in 33 of 76 rebuilt layers. Those 33 differed by a median 3% of the mean reaction energy (0.04 eV), and four by over 10%. On the same structures and one k-point, VASP differed from our DFT code by a mean 0.7% in both 173 reaction energies (0.01 eV) and 100 removal energies (0.03 eV).", "lowest_structure_in_r²SCAN+rVV10": "The added atoms lie on the surface, and break none of its back bonds.", "reaction_energies_eV (negative is downhill)": [{"reaction": "1/2 Cl₂(g) → Cl(surface)", "mean_from_the_starting_surface": {"r²SCAN+rVV10": -2.35, "RPBE": -1.62, "rev-vdW-DF2": -2.07}, "methods_on_its_sign": "they agree"}, {"reaction": "Cl(g) → Cl(surface)", "mean_from_the_starting_surface": {"r²SCAN+rVV10": -3.66, "RPBE": -2.91, "rev-vdW-DF2": -3.49}, "methods_on_its_sign": "they agree"}, {"reaction": "HCl(g) → Cl(surface) + 1/2 H₂(g)", "mean_from_the_starting_surface": {"r²SCAN+rVV10": -1.39, "RPBE": -0.71, "rev-vdW-DF2": -1.21}, "methods_on_its_sign": "they agree"}], "taking_off_an_atom": {"about": "The energy to take one atom of the surface into the gas, alone or with ligands from within 5 Å. PET-MAD-S ranked up to 12 unlike atoms that have enough within that reach, mostly with only their own and the nearest others, and DFT relaxed what the easiest of those left behind. That had no further search, so each value is an upper bound on its reaction's energy in this cell. A lone atom was taken from a modified site. Bonds and moves are net changes, since a like atom can drop into the hole. Only these products were tried.", "from_this_surface": [{"leaves_as": "Ir(g)", "its_unpaired_electrons_in_r²SCAN+rVV10": 3, "energy_eV": {"r²SCAN+rVV10": 7.99, "RPBE": 6.83, "rev-vdW-DF2": 8.13}, "methods_on_the_sign": "they agree", "bonds_cut": {"Ir–Ir": 8, "Ir–Cl": 1}, "net_bonds_gained_by_the_rest": {"Ir–Cl": 2}, "atoms_tried": 1, "largest_move_of_the_rest_Å": 1.46}], "from_the_starting_surface": [{"leaves_as": "Ir(g)", "its_unpaired_electrons_in_r²SCAN+rVV10": 3, "energy_eV": {"r²SCAN+rVV10": 8.32, "RPBE": 7.08, "rev-vdW-DF2": 8.44}, "methods_on_the_sign": "they agree", "bonds_cut": {"Ir–Ir": 8}, "atoms_tried": 1, "largest_move_of_the_rest_Å": 0.06}]}, "the_modified_layer": {"about": "All in r²SCAN+rVV10, as means over each group. For the surface's own atoms, two numbers are the values before and after the modification. Bonds are judged by distance. A back bond joins two of the starting surface's atoms, other than H and terminal groups, and counts as broken once it's 25% longer or another atom has gone into it. ICOHP (more negative for a stronger covalent bond, and not a bond energy) and the bond order ICOBI come from our DFT code's own, still provisional projection, and compare only between bonds of the same elements. Bader's charges are left out where their basins are in doubt. Löwdin's depend on the projection, and show only trends.", "added_atoms": [{"atoms": "1 Cl, bonded to 2 Ir", "height_over_those_Å": 1.89, "Bader_charge_e": -0.37, "Löwdin_charge_e": -0.2, "Cl–Ir": {"length_Å": 2.375, "ICOHP_eV": -2.56, "ICOBI": 0.36}}], "lowest_and_highest_added_atom_over_the_starting_top_Å": [1.97, 1.97], "mean_distance_to_the_nearest_like_added_atom_Å": {"Cl": 10.84}, "the_surface's_atoms": [{"atoms": "2 Ir, bonded to 1 Cl of the added atoms", "rise_Å": 0.08, "Bader_charge_e": [-0.06, 0.1], "change_of_Löwdin_charge_e": 0.1, "back_bonds_an_atom": {"before": 8.0, "kept": 8.0}, "kept_back_bonds": {"to": "Ir", "length_Å": [2.673, 2.714], "ICOHP_eV": [-1.62, -1.47], "ICOBI": [0.297, 0.268]}}], "broken_back_bonds_in_the_cell": 0}, "levels_eV": {"work_function_before_and_after": {"r²SCAN+rVV10": [5.73, 5.66], "RPBE": [5.4, 5.33], "rev-vdW-DF2": [5.8, 5.72]}, "its_change": {"r²SCAN+rVV10": -0.08, "RPBE": -0.07, "rev-vdW-DF2": -0.08}}, "other_structures": {"others_that_r²SCAN+rVV10_relaxed_to_within_0.01_to_0.2_eV_a_cell": 0, "some_with_other_sites_or_bonds (which needn't be the next lowest)": [{"r²SCAN+rVV10_energy_above_this_one_eV_a_cell": 0.39, "added_atoms": "1 Cl bonded to 2 Ir. Broken bonds of the surface's own: 8. New ones: 8."}]}, "structure": {"about": "Relaxed in r²SCAN+rVV10, in Cartesian Å, and without its 32 deepest atoms.", "cell": [[10.844, 0.0, 0.0], [0.0, 10.844, 0.0], [0.0, 0.0, 27.0]], "added": ["Cl 4.07 2.71 11.55"], "others": ["Ir 4.07 1.27 9.66", "Ir 4.07 4.15 9.66", "Ir 4.07 6.80 9.58", "Ir 4.07 9.46 9.58", "Ir 6.78 6.78 9.58", "Ir 6.78 9.48 9.58", "Ir 1.35 6.78 9.58", "Ir 1.35 9.48 9.58", "Ir 6.81 1.35 9.58", "Ir 6.81 4.08 9.58", "Ir 1.32 1.35 9.58", "Ir 1.32 4.08 9.58", "Ir 9.49 6.78 9.58", "Ir 9.49 9.49 9.58", "Ir 9.49 1.35 9.57", "Ir 9.49 4.07 9.57", "Ir 2.71 2.71 7.80", "Ir 5.42 2.71 7.80", "Ir 5.42 5.41 7.79", "Ir 2.72 5.41 7.79", "Ir 5.42 0.01 7.79", "Ir 2.72 0.01 7.79", "Ir 8.13 8.13 7.77", "Ir 0.00 8.13 7.77", "Ir 5.42 8.13 7.77", "Ir 2.71 8.13 7.77", "Ir 10.84 2.71 7.77", "Ir 8.13 2.71 7.77", "Ir 8.13 5.43 7.76", "Ir 0.00 5.43 7.76", "Ir 0.00 10.84 7.76", "Ir 8.13 10.84 7.76", "Ir 4.07 4.07 5.84", "Ir 4.07 1.36 5.84", "Ir 6.77 4.07 5.84", "Ir 6.77 1.36 5.84", "Ir 1.36 4.07 5.84", "Ir 1.36 1.36 5.84", "Ir 9.49 6.78 5.83", "Ir 9.49 9.49 5.83", "Ir 4.07 6.78 5.83", "Ir 4.07 9.49 5.83", "Ir 9.49 4.07 5.83", "Ir 9.49 1.36 5.83", "Ir 1.36 6.78 5.82", "Ir 1.36 9.49 5.82", "Ir 6.78 6.78 5.82", "Ir 6.78 9.49 5.82"]}, "run_times": ["r²SCAN+rVV10 relaxation of the starting surface in our DFT code, with other functionals' single points (80 atoms): 6,289 s on 16 vCPUs (Intel Xeon).", "r²SCAN+rVV10 relaxations of a gas in our DFT code, with other functionals' single points, 5 runs (1 to 2 atoms): 29 to 1,211 s each on 8 vCPUs (AMD EPYC).", "relaxations with the treatment undone, on the learned potential PET-MAD-S (1.6): 24 s on 32 vCPUs (AMD EPYC).", "r²SCAN+rVV10 relaxations of the surfaces that products leave behind, in our DFT code, with other functionals' single points, 2 runs (79 to 80 atoms): 1,375 to 1,522 s each on 32 vCPUs (Intel Xeon).", "basin hopping on the learned potentials PET-MAD-XS and PET-MAD-S (1.6), 2 runs (81 atoms): 518 to 867 s each on 16 vCPUs (AMD EPYC, Intel Xeon).", "r²SCAN+rVV10 relaxations of a coverage's candidates in our DFT code, with other functionals' single points (81 atoms): 4,696 s on 32 vCPUs (Intel Xeon).", "relaxations with a learned potential, and not DFT (81 atoms): 1 s on one shared H100."]}